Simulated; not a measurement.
{"material": "amorphous Zn₆₁In₃₉ oxide", "family": "amorphous oxide semiconductors", "design": {"base": "Zn", "second": "In", "second_percent": 39, "third": null, "third_percent": 0, "fourth": null, "fourth_percent": 0}, "nominal_atomic_percent": {"In": 17.77, "O": 54.44, "Zn": 27.79}, "method": "One cell of this glass, which learned potentials quenched from the melt and DFT then relaxed. One cell's values scatter about the glass's. Springs kept the hot anions from pairing. So fast a quench leaves more disorder than a real glass has, and the composition may really crystallise or unmix. VASP then calculated the cells in r²SCAN+rVV10 at one k-point, without spin. A cell counts as relaxed if no force is over 0.15 eV/Å. A learned potential proposes how the ions follow a strain or a field, and directions in which it slides are pinned. That can leave one cell's modulus a fifth too high. The moduli are Voigt's averages, an upper bound. Neighbours are counted within 1.32 times the cation's usual distance to its three nearest anions, and their means are over the cations. The mean bond length averages each kind of bond's median. The formation energy is from the elements' crystals and molecules, whose runs had their own cutoff and k-meshes, with no correction. The electrons' responses are plain r²SCAN's. The spectrum is of independent electrons on a finer mesh, with the empty bands raised by HSE06's shift. Tauc's line is fitted where α is 30,000 to 200,000 per cm, and no gap is given where it ends well below the cells' lowest transitions. The index is at 633 nm, from ε∞ in a finite field, with that spectrum's dispersion.", "check_against_measurements": {"summary": "Against measurements on dense films and bulk glasses of oxides and oxynitrides, this method's mean error, and its root-mean-square error in a change, were: density 1% low and 5% (45 cases); Young's modulus 18% low and 21% (29 cases); index 1% high and 3% (34 cases); dielectric constant κ 3% low and 37% (76 cases); Tauc gap 13% low and 23% (31 cases, and 1 with no value). Over amorphous materials of all sorts, they were 1% high and 2% for 50 bond lengths, and 1% high and 13% for 53 coordination numbers. No formation energy or thermal conductivity was compared.", "properties": {"density": {"bar": "met", "least_change_taken_as_resolved": "12%"}, "Young's modulus": {"bar": "missed, with an error in a change of 21% (23% among films), against a bar of 11% and 64% for predicting no change", "least_change_taken_as_resolved": "26%"}, "refractive index": {"bar": "missed, with an error in a change of 4.1% among films, against a bar of 3.5% and 19% for predicting no change", "least_change_taken_as_resolved": "7%"}, "dielectric constant κ": {"bar": "missed, with an error in a change of 37% (45% among films), against a bar of 15% and 90% for predicting no change", "least_change_taken_as_resolved": "57%"}, "mean bond length": {"bar": "missed, with an error in a change of 2.7% among films, against a bar of 2% and 22% for predicting no change", "least_change_taken_as_resolved": "4%"}, "mean coordination number": {"bar": "missed, with an error in a change of 13% (15% among films), against a bar of 10% and 69% for predicting no change", "least_change_taken_as_resolved": "17%"}}}, "atoms_in_the_cell": {"In": 18, "O": 55, "Zn": 28}, "density_g_per_cm3": 6.348, "youngs_modulus_gpa": 96.21, "mean_coordination": 4.739, "mean_bond_length_angstrom": 2.071, "formation_energy_ev_per_atom": -1.651, "bulk_modulus_gpa": 107.874, "shear_modulus_gpa": 35.597, "failures": [], "structure_from_the_learned_potential": {"cubic_cell_side_angstrom": 10.788, "positions_angstrom": {"In": [[10.714, 1.734, 0.047], [7.67, 9.981, 6.722], [7.359, 7.126, 5.45], [3.678, 6.228, 9.528], [0.035, 8.752, 1.098], [0.88, 3.464, 3.931], [2.141, 8.737, 3.613], [8.461, 3.988, 2.303], [2.83, 0.91, 8.327], [9.522, 5.043, 6.362], [5.112, 0.431, 0.474], [6.333, 3.667, 4.976], [5.882, 1.495, 7.873], [8.119, 6.992, 0.517], [3.871, 3.007, 3.1], [5.818, 5.094, 1.094], [3.076, 2.919, 10.445], [5.83, 8.63, 9.121]], "O": [[0.603, 4.706, 5.639], [4.319, 0.22, 7.015], [0.637, 8.867, 9.753], [8.263, 3.508, 4.318], [2.373, 4.476, 2.761], [9.811, 6.296, 8.113], [4.557, 1.605, 9.565], [1.701, 7.974, 5.692], [7.125, 0.777, 0.544], [10.152, 6.284, 0.074], [5.369, 7.266, 4.996], [5.871, 9.658, 2.309], [8.388, 0.616, 3.304], [2.007, 9.651, 1.623], [7.371, 5.125, 6.386], [10.332, 4.796, 2.734], [9.611, 9.252, 7.119], [9.408, 6.946, 5.086], [9.95, 10.659, 0.97], [3.67, 7.392, 2.715], [9.929, 3.665, 8.035], [3.461, 5.43, 5.738], [0.421, 9.969, 4.191], [8.994, 8.186, 2.122], [5.508, 1.807, 3.904], [3.751, 1.746, 1.428], [4.35, 9.478, 10.53], [6.657, 3.164, 1.506], [1.523, 10.612, 7.111], [4.011, 4.663, 0.218], [1.865, 5.824, 8.29], [7.996, 8.574, 9.975], [1.88, 0.949, 10.235], [4.903, 5.334, 8.105], [2.611, 1.997, 4.522], [9.687, 0.767, 9.177], [7.472, 5.862, 2.143], [7.21, 2.887, 8.733], [7.449, 5.316, 10.074], [10.622, 1.897, 4.856], [5.15, 2.83, 6.417], [2.305, 7.051, 0.041], [2.621, 2.994, 8.178], [1.093, 3.656, 10.428], [6.753, 10.486, 8.582], [9.264, 3.293, 0.376], [0.84, 7.366, 2.555], [7.817, 1.266, 6.517], [0.673, 1.923, 2.125], [4.014, 8.074, 8.045], [7.265, 9.205, 4.811], [7.009, 7.949, 7.401], [5.513, 7.077, 0.01], [5.236, 4.597, 3.375], [3.628, 9.829, 4.707]], "Zn": [[4.121, 6.035, 4.026], [7.447, 2.614, 10.596], [4.63, 6.759, 6.733], [4.828, 8.261, 1.395], [2.325, 6.198, 1.796], [8.78, 7.828, 8.319], [0.054, 10.162, 8.382], [3.763, 4.02, 7.021], [10.618, 8.602, 5.579], [10.322, 0.508, 2.943], [0.616, 6.896, 9.364], [2.47, 9.043, 10.521], [0.246, 4.731, 0.945], [2.094, 0.73, 1.619], [9.943, 6.696, 3.235], [6.718, 4.787, 8.322], [8.426, 10.462, 10.365], [8.744, 1.695, 4.901], [5.322, 9.103, 4.152], [6.802, 1.373, 2.526], [7.851, 9.551, 2.903], [4.215, 0.98, 5.197], [1.73, 6.139, 6.291], [3.075, 9.228, 6.609], [1.008, 4.038, 8.375], [1.226, 0.674, 5.325], [9.278, 4.83, 9.554], [8.894, 2.054, 7.967]]}}, "structure_relaxed_by_dft": {"cubic_cell_side_angstrom": 10.771, "positions_angstrom": {"In": [[10.699, 1.726, 0.052], [7.643, 9.968, 6.704], [7.335, 7.116, 5.428], [3.668, 6.226, 9.505], [0.037, 8.722, 1.093], [0.88, 3.455, 3.921], [2.136, 8.72, 3.605], [8.445, 3.98, 2.31], [2.836, 0.888, 8.331], [9.502, 5.031, 6.337], [5.11, 0.424, 0.495], [6.328, 3.658, 4.986], [5.874, 1.493, 7.874], [8.098, 6.981, 0.522], [3.875, 3.003, 3.106], [5.796, 5.092, 1.109], [3.075, 2.915, 10.433], [5.822, 8.619, 9.103]], "O": [[0.599, 4.703, 5.615], [4.33, 0.196, 7.022], [0.628, 8.849, 9.737], [8.262, 3.516, 4.329], [2.38, 4.472, 2.756], [9.799, 6.277, 8.093], [4.56, 1.602, 9.566], [1.698, 7.96, 5.671], [7.123, 0.782, 0.541], [10.131, 6.279, 0.081], [5.35, 7.27, 4.978], [5.849, 9.668, 2.277], [8.385, 0.624, 3.291], [2.016, 9.635, 1.625], [7.352, 5.122, 6.377], [10.317, 4.778, 2.738], [9.582, 9.248, 7.104], [9.382, 6.935, 5.084], [9.947, 10.637, 0.968], [3.66, 7.386, 2.705], [9.91, 3.657, 8.004], [3.459, 5.411, 5.717], [0.418, 9.949, 4.179], [8.978, 8.171, 2.115], [5.51, 1.8, 3.91], [3.751, 1.753, 1.434], [4.34, 9.472, 10.491], [6.637, 3.166, 1.503], [1.529, 10.587, 7.108], [4.006, 4.666, 0.207], [1.87, 5.803, 8.27], [7.981, 8.557, 9.958], [1.878, 0.93, 10.228], [4.891, 5.323, 8.088], [2.61, 2.011, 4.528], [9.675, 0.776, 9.164], [7.456, 5.854, 2.156], [7.197, 2.892, 8.715], [7.44, 5.304, 10.068], [10.612, 1.896, 4.874], [5.132, 2.811, 6.41], [2.3, 7.048, 0.037], [2.613, 2.966, 8.166], [1.093, 3.643, 10.409], [6.753, 10.472, 8.581], [9.252, 3.286, 0.386], [0.843, 7.351, 2.552], [7.783, 1.271, 6.503], [0.674, 1.938, 2.127], [4.004, 8.052, 8.036], [7.247, 9.202, 4.791], [6.996, 7.938, 7.382], [5.516, 7.066, 0.009], [5.241, 4.588, 3.376], [3.612, 9.828, 4.692]], "Zn": [[4.112, 6.026, 4.008], [7.434, 2.618, 10.574], [4.623, 6.738, 6.711], [4.8, 8.251, 1.38], [2.32, 6.178, 1.786], [8.771, 7.813, 8.306], [0.048, 10.144, 8.369], [3.741, 4.004, 7.004], [10.589, 8.591, 5.566], [10.313, 0.501, 2.931], [0.619, 6.875, 9.349], [2.463, 9.049, 10.494], [0.23, 4.712, 0.941], [2.098, 0.732, 1.632], [9.932, 6.679, 3.236], [6.706, 4.791, 8.314], [8.41, 10.446, 10.338], [8.737, 1.686, 4.896], [5.311, 9.11, 4.135], [6.799, 1.38, 2.521], [7.844, 9.544, 2.888], [4.218, 0.985, 5.21], [1.727, 6.129, 6.271], [3.071, 9.203, 6.599], [1.005, 4.021, 8.352], [1.233, 0.668, 5.323], [9.265, 4.815, 9.532], [8.879, 2.048, 7.947]]}}, "run_times": ["melt and quench on the learned potential PET-MAD-S 1.6 (with VASP's single points, to correct its pressure), 6 runs (101 atoms): 2,913 to 5,319 s each on 16 vCPUs (AMD EPYC, Intel Xeon).", "r²SCAN+rVV10 relaxation in VASP, 6 runs (101 atoms): 875 to 11,194 s each on 16 vCPUs (AMD EPYC, Intel Xeon).", "r²SCAN response to a field in VASP, 4 runs (101 atoms): 1,867 to 4,570 s each on 16 vCPUs (AMD EPYC, Intel Xeon).", "r²SCAN+rVV10 force constants in VASP, 4 runs (101 atoms): 2,103 to 3,224 s each on 16 vCPUs (AMD EPYC, Intel Xeon).", "r²SCAN+rVV10 elastic constants in VASP, 6 runs (101 atoms): 2,431 to 4,163 s each on 16 vCPUs (AMD EPYC, Intel Xeon).", "HSE06 levels in VASP, 4 runs (101 atoms): 292 to 536 s each on 16 vCPUs (AMD EPYC, Intel Xeon).", "r²SCAN optical spectrum in VASP, 4 runs (101 atoms): 1,558 to 3,444 s each on 16 vCPUs (AMD EPYC, Intel Xeon).", "r²SCAN response to a field in VASP (again, by damped steps, as the Born charges had missed their sum rule) (101 atoms): 7,189 s on 16 vCPUs (Intel Xeon)."]}